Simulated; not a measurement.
{"formula": "Na2Ta4O11", "space_group": "R-3c", "property": "point defect", "of": {"defect": "interstitial Ta"}, "method": {"name": "HSE06 supercell at one k-point, with the atoms held where r²SCAN left them after a search in PBEsol, and corrected for its size", "program": "VASP 6.6.1, with our DFT code for the band gap and the permittivities, and pydefect 0.10.1 for the correction"}, "notes": ["Charges from +5 to +1 were calculated, in a supercell of 102 atoms whose images lie 10.8 Å apart. There, at one mean-value k-point, away from Γ, VASP relaxed 14 defect structures with PBEsol, and then, with r²SCAN, the best at each charge that the defect held. A relaxation stops, often at its first step in the second functional, once it is predicted to gain under 4 meV more in the first or 8 meV in the second, and that gain is counted. One that runs out of steps may have up to 50 meV left. The size correction (after Kumagai and Oba) uses a static permittivity of 43 to 75 by axis.", "Each charge's spin was chosen at a k-point that splits degenerate levels, and in PBEsol unless another came close there, so a higher one may be the true one. Only its likeliest places were calculated, so a lower one may have been missed. Only the nearest neighbours are listed, so longer bonds may be left out.", "The remaining notes are on the crystal's structure and ground state.", "In a wide-gap oxide of Ti, V, Nb, Ta, Mo or W, the gap in r²SCAN is typically 0 to 15% below the measured edge of absorption, by our tests.", "With spin–orbit coupling a gap in r²SCAN is usually too narrow, so it needn't be nearer the real one than the gap without."], "caution": "Some of these results are doubtful; see the notes after them.", "values": {"host_band_gap_eV": 5.01, "stable_charges": null, "transition_levels": [{"charges": "+5/+3", "above_valence_band_eV": 3.67, "below_conduction_band_eV": 1.34}, {"charges": "+3/+2", "above_valence_band_eV": 4.16, "below_conduction_band_eV": 0.85}, {"charges": "+2/+1", "above_valence_band_eV": 4.19, "below_conduction_band_eV": 0.83}, {"charges": "+1/0", "above_valence_band_eV": null, "below_conduction_band_eV": null}]}, "structure": {"cell": {"a": 6.212, "c": 36.685}, "sites": [["Na", "12c", 0, 0, 0.1655], ["Ta", "6b", 0, 0, 0], ["Ta", "18e", 0.3633, 0, 0.25], ["O", "12c", 0, 0, 0.0939], ["O", "18e", 0.752, 0, 0.25], ["O", "36f", 0.0319, 0.2775, 0.5307]], "relaxed_in": "r²SCAN", "starting_structure": "a measured one from the Crystallography Open Database"}, "ground_state": {"method": "r²SCAN", "program": "our DFT code", "energy_above_hull_meV_per_atom": 0, "magnetic_order": "none"}, "notes_on_the_results": {"notes": ["VASP then ran HSE06 on five of the defect's structures and on the perfect cell, with the atoms held. Those are the states that were stable in r²SCAN or might become so, with any other spin that lay lowest in PBEsol but that neither of the two could hold, and the hybrid hasn't tested any other charge. The valence-band top is the perfect cell's highest level, moved by r²SCAN's step from its k-point to the true top, and the gap of 5.0 eV is HSE06's by our DFT code. These values leave out spin–orbit coupling, which narrows the ground state's gap by 0.13 eV.", "The study in r²SCAN has these doubts. No charge more negative than +1 was calculated. The defect may rearrange again to take more carriers, so which of those are stable isn't known. The hybrid ran only on its structures, so a level beside a charge of 0 isn't settled here either.", "As the Fermi level rises through the gap, the defect's charge seems to go from +5 to +3, then +2, then +1, then 0. (+5/+3) lies 3.67 eV above the valence-band top and 1.34 eV below the conduction-band bottom. It takes more than one electron at once, but there the charge +4 lies 0.02 eV higher, so near that a negative U isn't shown. (+3/+2) lies 4.16 eV above the valence-band top and 0.85 eV below the conduction-band bottom. (+2/+1) lies 4.19 eV above the valence-band top and 0.83 eV below the conduction-band bottom. (+1/0) isn't settled: at a charge of 0, its electron might trap itself in so polar a crystal, and no distortion that would trap it was calculated. It isn't known whether the defect can turn negative.", "Counting from the valence-band top, the study from r²SCAN's energies, in the same gap, has (+5/+3) at 3.68 eV; (+3/+1) at 4.10 eV; (+1/0) not settled. Not all of that study's levels are settled.", "At a charge of +3, it has 6 O at 1.97 to 2.18 Å, and one Na atom has moved 1.0 Å away from it. At a charge of +2, with one unpaired electron and 68% of the atoms' spin on two Ta, it has 6 O at 2.03 to 2.25 Å, and one Na atom has moved 0.9 Å away from it. At a charge of +1, it has 6 O at 2.05 to 2.41 Å. At a charge of +5, it has 6 O at 1.91 to 2.24 Å, and one Na atom has moved 1.0 Å away from it.", "Where Ta has a partly filled d or f shell, its levels are less sure, since its structures and spins come from semilocal functionals, and a hybrid too can misplace such a shell. At a charge of +5 the correction for the cell's size is 1.8 eV. It takes the charge as a point, and hasn't been tested here at so high a charge, so what rests on that state is less sure than usual.", "The charge +2 is stable by only 0.02 eV, which is within this method's error, so it may not be stable at all. In such a compound of Ta, HSE06's gap may be too wide as well as too narrow, and the levels' depths err with it.", "The remaining notes are on the crystal's structure and ground state.", "The ground state's band edges weren't searched for again with spin–orbit coupling, so its gap with that may be too wide."], "on_the_method": {"known_error": "This sort of defect wasn't checked systematically, but donors' levels deeper than 0.1 eV were 0.3 eV from measured ones on average, and anion vacancies' 0.5 eV."}}, "run_times": {"this_property": ["Our DFT code, r²SCAN single point (34 atoms, 32 k-points): 26 s on 4 vCPUs (Intel Xeon).", "Our DFT code, HSE06 single point (34 atoms, 16 k-points): 34 s on 16 vCPUs (AMD EPYC).", "Our DFT code, r²SCAN single point with band energies (34 atoms, 50 k-points, bands at 4 k-points): 13 s on 4 vCPUs (AMD EPYC).", "Our DFT code, r²SCAN DFPT Γ-point phonons, permittivity and Born charges with their ground state (34 atoms, 32 k-points, further k-points of its own for the field's response): 93 s on 16 vCPUs (AMD EPYC).", "pydefect, finite-size charge corrections, 24 runs: 2 to 3 s each on 4 vCPUs, summing to 53 s.", "Its runs, timed or not, include those on the perfect crystal, and the semilocal search for the defect's structures."]}}